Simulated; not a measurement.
{"formula": "Sr3Pt2Ge4", "space_group": "C2/m", "property": "optical response and colour of a metal", "method": {"name": "r²SCAN", "program": "dft", "known_error": "In our tests on 21 metals, its reflectance near 633 nm missed the measured one by 4 percentage points in the median, but by 19 to 28 in copper, TiN and AuAl₂, and in an earlier test by 38 in VN."}, "notes": ["The spectrum is that of independent particles, without local fields or spin–orbit coupling. The free electrons' damping isn't calculated, but taken as 0.1 eV. The transitions between bands are smeared by 0.1 eV, and their lifetimes, which would smooth peaks and dips, are left out.", "A reflectance is a flat surface's at normal incidence, and the colour is that of its mirror reflection in daylight. They and ε are means over polarisations. The film is free-standing and has that mean ε, and the sunlight is AM1.5G. The sphere is far smaller than the wavelength, and a value for a range is a mean over photon energy.", "The lowest plasmon is taken as the first energy at which ε₁ rises through zero with an ε₂ under 2, or under 5 if that zero is sharp. The strongest peak of energy loss can lie far higher. Over 8 eV ε₁ often grazes zero, so the plasmon can be many eV wide, and another zero could have counted. Its energy hasn't been tested against measurement."], "structure": {"cell": {"a": 11.609, "b": 4.347, "c": 8.953, "beta": 108.67}, "sites": [["Sr", "2a", 0, 0, 0], ["Sr", "4i", 0.3894, 0, 0.3144], ["Pt", "4i", 0.3261, 0, 0.6859], ["Ge", "4i", 0.138, 0, 0.4229], ["Ge", "4i", 0.2798, 0, 0.9353]], "relaxed_in": "r²SCAN", "starting_structure": "a calculated one from the Alexandria database"}, "values": {"unscreened_plasma_energy_of_free_electrons_eV": 3.2, "least_unscreened_plasma_energy_over_polarisations_eV": 2.07, "polarisation_of_plasmon_and_onset": "in the direction in which the crystal conducts best", "lowest_plasmon_eV": 12.63, "interband_onset_eV": null, "reflectance_percent": {"450 nm": 42, "550 nm": 44, "633 nm": 48, "650 nm": 49}, "permittivity_at_633_nm": {"ε1": -0.73, "ε2": 12}, "interband_ε2": {"0.5 eV": 27, "0.75 eV": 29, "1 eV": 24, "1.25 eV": 29, "1.5 eV": 18, "2 eV": 12, "3 eV": 12, "5 eV": 5.3}, "plasmonic_quality_−ε1/ε2_at_633_nm": 0.06, "colour_CIELAB": {"L*": 72, "a*": 1, "b*": 2, "C*": 2}, "sunlight_absorbed_by_an_opaque_piece_percent": 50, "daylight_through_a_10_nm_film_percent": 35, "width_of_hyperbolic_range_eV": 0.0, "absorption_of_a_small_sphere_in_water_um2_per_um3": {"400 to 700 nm": 18, "700 to 1350 nm": 6.2}, "mean_interband_ε2_from_800_to_2500_nm": 26}, "ground_state": {"method": "r²SCAN", "program": "dft", "energy_above_hull_meV_per_atom": 75, "magnetic_order": "none"}, "notes_on_the_results": {"notes": ["The free electrons' plasma energy is 3.20 eV (4.1 along b, 3.1 along c and 2.1 perpendicular to the bc plane). The plasmon is given for light polarised in the direction in which the crystal conducts best. That polarisation's ε₁ first rises through zero at 0.92 eV, but with an ε₂ of 26 that is too damped to count as a plasmon. The lowest zero that is sharp, or has little loss, is the plasmon at 12.63 eV.", "For light polarised in the direction in which the crystal conducts best, the ε₂ of the transitions between bands is already over 1 at 0.3 eV, the lowest energy that is looked at, so no onset is given. A clear window, in which it stays under 1 just above the plasmon, is looked for only where the plasmon lies under 5 eV.", "At 633 nm, by axis, ε is −5.1 + 16i along b, −3.8 + 12i at 26° from c and 6.7 + 9.3i at 44° from a. Depending on the polarisation, the reflectance runs from 35 to 57%, a contrast of 23 points by the unrounded values.", "The absorption of a small sphere of it in water has no strong, clear peak between 0.5 and 5 eV, but rises to 68 μm² per μm³ by 5 eV. The sphere's plasmon needs ε₁ near −3.5 and a small ε₂.", "From 1.18 eV to 7.10 eV, ε₁ is negative for one polarisation and positive for another, and that is the widest of several such stretches. But to count as hyperbolic it has to be larger in size than ε₂ in both, and no such range is 0.05 eV wide. Within that stretch it comes nearest at 1.48 eV, where ε is −12 + 21i at 23° from c and 5.2 + 9.4i at 42° from a.", "The remaining notes are on the crystal's structure and ground state.", "Another structure of this formula, one from Alexandria in space group C2/m too but with its atoms arranged differently, lies 58 meV per atom below the crystal."]}, "run_times": {"this_property": ["r²SCAN single point with independent-particle optics (9 atoms, 288 k-points, 144-point k-mesh for the optics, 148 bands, k·p interpolation between the k-points): 2.3 min on 4 vCPUs (Intel Xeon)."]}}